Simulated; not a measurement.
{"formula": "Na2MgMnO4", "space_group": "P2/m", "property": "band gap and magnetic moments under pressure", "method": {"name": "r²SCAN+U (U = 1.7 eV on Mn), from cells of slightly less and more volume with the shape and atoms relaxed, at 0 K", "program": "dft", "known_error": "In our tests of r²SCAN on nine mostly stiff crystals without moments, the gap's dE/d ln V was on average 1.0 eV from the measured one and its dE/dP 7 meV per GPa, though a soft crystal's error per GPa can be many times that, and those tests say nothing of a magnet's slopes."}, "notes": ["The remaining notes are on the crystal's structure and ground state.", "In our tests on oxides, the gap in r²SCAN with a U missed measured ones by 0.5 eV on average, and was about as often too wide as too narrow.", "r²SCAN+U can choose the wrong magnetic order, or give one to a crystal that really has none."], "values": {"gap_slope_with_pressure_meV_per_GPa": 26.2, "gap_slope_with_log_volume_eV": -3.2, "least_direct_gap_slope_with_log_volume_eV": -3.86, "log_moment_slope_with_log_volume": 0.42, "hydrostatic_bulk_modulus_GPa": 122}, "structure": {"cell": {"a": 5.162, "b": 2.962, "c": 5.553, "beta": 107.83}, "sites": [["Na", "1a", 0, 0, 0], ["Na", "1e", 0.5, 0.5, 0], ["Mg", "1f", 0, 0.5, 0.5], ["Mn", "1g", 0.5, 0, 0.5], ["O", "2m", 0.2543, 0, 0.6971], ["O", "2n", 0.2858, 0.5, 0.3039]], "relaxed_in": "r²SCAN+U (U = 1.7 eV on Mn)", "starting_structure": "a calculated one, made by putting other elements into a structure from the Materials Project or the Crystallography Open Database and relaxing it with the learned potential PET-OMat"}, "ground_state": {"method": "r²SCAN+U", "program": "dft", "energy_above_hull_meV_per_atom": 0, "band_gap_eV": 1.71, "magnetic_order": "antiferromagnetic"}, "notes_on_the_results": {"notes": ["With 2% less and more volume (steps of 0.02 in ln V), and the shape and atoms relaxed, in the same magnetic order, the pressure changes by +2.56 and −2.33 GPa, which is a bulk modulus of 122 GPa. Each 1% of volume changes a by 0.31%, b by 0.28% and c by 0.41%, and the angles too.", "The r²SCAN+U gap changes by +65 meV when squeezed and by −63 meV when stretched, so dE/d ln V is −3.20 eV and dE/dP is 26.2 meV per GPa.", "The least direct gap changes by +78 meV when squeezed and by −77 meV when stretched, so its dE/d ln V is −3.86 eV and its dE/dP is 31.6 meV per GPa.", "The integral of the spin density's size, which is 0.43 μB per atom, changes by −0.82% when squeezed and by +0.85% when stretched, so d ln m/d ln V is 0.42."]}, "run_times": {"this_property": ["r²SCAN+U relaxation in a fixed cell, 7 runs (16 atoms, 264 k-points, spin-polarised): from 15 s (1 step) to 64 s (3 steps) on 16 vCPUs (Intel Xeon), summing to 3.7 min.", "r²SCAN+U single point with band energies, 3 runs (16 atoms, 264 k-points, bands at 75 k-points, spin-polarised): 15 to 18 s each on 16 vCPUs (Intel Xeon), summing to 49 s.", "Together these used 72 vCPU-minutes."]}}